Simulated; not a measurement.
{"formula": "Ba2Cu2P2Te2O13", "space_group": "C2/c", "property": "a calculation that gave no result", "of": {"calculation": "magnetocrystalline anisotropy", "settings": {"functional": "r2SCAN", "self-consistent": false}}, "method": {"name": "magnetocrystalline anisotropy, for the crystal as relaxed in r²SCAN+U (U = 3 eV on Cu)", "program": "dft"}, "notes": ["The remaining notes are on the crystal's structure and ground state.", "In our tests on ten oxides and oxychlorides of divalent Cu, the gap in r²SCAN with a U missed measured ones by 0.4 eV on average, and was from 1.0 too narrow to 0.4 too wide.", "r²SCAN+U can choose the wrong magnetic order, or give one to a crystal that really has none."], "structure": {"cell": {"a": 17.677, "b": 7.352, "c": 9.201, "beta": 100.07}, "sites": [["Ba", "8f", 0.1438, 0.1304, 0.6072], ["Cu", "4c", 0.25, 0.25, 0], ["Cu", "4e", 0, 0.1919, 0.25], ["P", "8f", 0.1638, 0.334, 0.268], ["Te", "8f", 0.0587, 0.3453, 0.9291], ["O", "4e", 0, 0.7834, 0.25], ["O", "8f", -0.0001, 0.207, 0.4604], ["O", "8f", 0.1112, 0.1692, 0.2891], ["O", "8f", 0.1154, 0.4719, 0.163], ["O", "8f", 0.1411, 0.1866, 0.9297], ["O", "8f", 0.1966, 0.4157, 0.4177], ["O", "8f", 0.2315, 0.2585, 0.1996]], "relaxed_in": "r²SCAN+U (U = 3 eV on Cu)", "starting_structure": "a measured one from the Crystallography Open Database"}, "ground_state": {"method": "r²SCAN+U", "program": "dft", "energy_above_hull_meV_per_atom": 0, "magnetic_order": "ferrimagnetic"}, "notes_on_the_results": {"notes": ["The anisotropy is not settled, since second variation couldn't be solved, and self-consistent runs alone aren't made for an order of so low a symmetry. The finest k-mesh has 18 points, with a smearing of 0.05 eV.", "The remaining notes are on the crystal's structure and ground state.", "Its opposed Cu moments are equal, as in an antiferromagnet, and it counts as ferrimagnetic only because no symmetry relates their sites."]}, "run_times": {"this_calculation": ["r²SCAN single point with force-theorem magnetic anisotropy, stopped by an error (42 atoms, 18 k-points, spin-polarised): 76 s on 16 vCPUs (AMD EPYC).", "r²SCAN single point (42 atoms, 18 k-points, spin-polarised): 47 s on 16 vCPUs (AMD EPYC).", "pymatgen, Ewald sums of magnetic dipoles: 1 s on 4 vCPUs (AMD EPYC).", "Together these used 33 vCPU-minutes."]}}